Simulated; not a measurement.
{"formula": "Ca2GaSbSe5", "space_group": "Cmc2_1", "property": "relaxed structure and formation energy", "method": {"name": "r²SCAN+rVV10", "program": "dft"}, "notes": ["A learned potential took the relaxation's first steps, and DFT finished it. No distortion of lower symmetry was looked for, except any that an order of spins or orbitals brings, so the crystal may be unstable against one.", "The values with spin–orbit coupling rest on a further run, with no atom moved. All the others leave it out.", "The hull is built from a list of measured and predicted phases of these elements, in the same method. Most of those were relaxed by a learned potential and then loosely by DFT, which in a few left the potential's cell as it was.", "A label such as Ca1 counts that element's sites, in the structure's order.", "Our list of phases has no other structure of this formula, so none was compared.", "Without spin–orbit coupling, a narrow gap in r²SCAN+rVV10 of a compound of Sb, Te, Hg or Tl can be too wide as well as too narrow."], "values": {"formation_energy_eV_per_atom": -1.272, "energy_above_hull_meV_per_atom": 43, "cohesive_energy_eV_per_atom": 3.91, "band_gap_eV": 1.05, "gap_is_direct": false, "least_direct_gap_eV": 1.46, "density_g_per_cm3": 4.94, "volume_Å3_per_atom": 24.9, "magnetic_order": "none", "formation_energy_with_spin_orbit_eV_per_atom": -1.268, "band_gap_with_spin_orbit_eV": 1.04, "least_direct_gap_with_spin_orbit_eV": 1.43, "dimensions_of_bonding": 3, "is_polar": true, "nearest_neighbours_Å": {"Ga–Se": 2.35, "Sb–Se": 2.66, "Ca–Se": 2.98}, "neighbours": {"Ca1": "8 Se at 3.03 to 3.23 Å", "Ca2": "7 Se (6 at 2.98 to 3.14 and 1 at 3.54 Å) [2 more Se at 3.87 to 3.97 Å]", "Ga": "4 Se (1 at 2.35, 1 at 2.43 and 2 at 2.44 Å) [GaSe₄ tetrahedron, angles 98 to 115°]", "Sb": "6 Se at 2.66 to 3.14 Å [SbSe₆ octahedron, uneven bonds, angles 82 to 95°]", "Se1": "2 Ga at 2.44 Å (109° apart), 1 Sb at 3.14 Å and 1 Ca at 3.17 Å", "Se2": "2 Sb at 2.79 Å (91° apart) and 3 Ca (1 at 3.10 and 2 at 3.14 Å)", "Se3": "1 Ga at 2.43 Å, 2 Sb at 2.96 Å and 3 Ca (2 at 3.23 and 1 at 3.54 Å)", "Se4": "1 Sb at 2.66 Å and 4 Ca at 3.03 Å", "Se5": "1 Ga at 2.35 Å and 4 Ca (2 at 2.98 and 2 at 3.11 Å)"}, "shortest_distances_of_other_pairs_Å": {"Ga–Sb": 3.63, "Ca–Ga": 3.82, "Ca–Ca": 3.98, "Ga–Ga": 3.98, "Sb–Sb": 3.98}, "lowest_mixture_of_other_formulas": [{"formula": "CaGa2Se4", "space_group": "Fddd", "share_of_atoms": 0.389, "formation_energy_eV_per_atom": -1.172, "structure_is_from": "the Materials Project"}, {"formula": "CaSe", "space_group": "Fm-3m", "share_of_atoms": 0.333, "formation_energy_eV_per_atom": -2.337, "structure_is_from": "the Materials Project"}, {"formula": "Sb2Se3", "space_group": "Pnma", "share_of_atoms": 0.278, "formation_energy_eV_per_atom": -0.289, "structure_is_from": "the Materials Project"}], "energy_above_that_mixture_meV_per_atom": 43}, "structure": {"cell": {"a": 3.979, "b": 17.992, "c": 12.521}, "sites": [["Ca", "4a", 0, 0.1117, 0], ["Ca", "4a", 0, 0.124, 0.3552], ["Ga", "4a", 0, 0.4458, 0.2534], ["Sb", "4a", 0, 0.2074, 0.6519], ["Se", "4a", 0, 0.0332, 0.6443], ["Se", "4a", 0, 0.2839, 0.9967], ["Se", "4a", 0, 0.3193, 0.3225], ["Se", "4a", 0, 0.3543, 0.6759], ["Se", "4a", 0, 0.4915, 0.9184]], "relaxed_in": "r²SCAN+rVV10", "before_relaxation": {"source": "a calculated one from the Alexandria database", "space_group": "Cmc2_1", "cell": {"a": 4.025, "b": 18.234, "c": 12.625}, "sites": [["Ca", "4a", 0, 0.1118, 0], ["Ca", "4a", 0, 0.1237, 0.3557], ["Ga", "4a", 0, 0.4439, 0.2485], ["Sb", "4a", 0, 0.2088, 0.6509], ["Se", "4a", 0, 0.0375, 0.6368], ["Se", "4a", 0, 0.2823, 0.9947], ["Se", "4a", 0, 0.3177, 0.3198], ["Se", "4a", 0, 0.3563, 0.6754], ["Se", "4a", 0, 0.4928, 0.9139]]}}, "notes_on_the_results": {"notes": ["Through its 8 Se, Ca1 shares faces with 2 Ca, edges with 4 Ca, 2 Ga and 3 Sb, and corners with 4 Ca, 2 Ga and 3 Sb. Through its 7 Se, Ca2 shares faces with 2 Ca, edges with 4 Ca and 3 Sb, and corners with 4 Ca, 3 Ga and 2 Sb. Through its 4 Se, Ga shares edges with 2 Ca and 2 Sb, and corners with 5 Ca and 2 Ga (Ga–Se–Ga 109°). Through its 6 Se, Sb shares edges with 6 Ca, 2 Ga and 2 Sb, and corners with 5 Ca.", "The formation energy is relative to fcc Ca, α-Ga, rhombohedral Sb and trigonal Se.", "No moments survive from a start with parallel spins.", "The band gap is indirect, from a point near k = (0.2, 1, 0) to Γ. The least direct gap lies at Γ. Here k is in the reciprocal axes of the conventional cell."], "on_the_method": {"known_error": "On compounds with a large volume per atom in our tests, it missed measured formation enthalpies by 0.06 eV per atom and volumes by 1.7% on average. Its competing phases and elements may have used any of our builds. Put on one zero, their energies agreed within 0.13 meV per atom in nine of ten, but about one magnetic run in fifty ended in another state."}}, "run_times": {"relaxation_and_ground_state": ["The learned potential PET-MAD, first guess at the structure, which DFT may not use (18 atoms): 15 s on 4 vCPUs (AMD EPYC).", "r²SCAN+rVV10 single point, 2 runs (18 atoms, 20 k-points): 21 s and 38 s (spin-polarised) on 4 vCPUs (AMD EPYC).", "r²SCAN+rVV10 single point (18 atoms, 120 k-points): 18 s on 16 vCPUs (AMD EPYC).", "r²SCAN+rVV10 relaxation (18 atoms, 20 k-points, 8 steps): 22 s on 16 vCPUs (AMD EPYC).", "r²SCAN+rVV10 single point with band energies, 2 runs (18 atoms, 24 k-points): 9 s (bands at 13 k-points) and 22 s (bands at 49 k-points) on 16 vCPUs (AMD EPYC).", "r²SCAN+rVV10+SOC single point with band energies (18 atoms, 20 k-points, bands at 11 k-points): 32 s on 16 vCPUs (AMD EPYC).", "Together these used 32 vCPU-minutes."]}}